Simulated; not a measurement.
{"formula": "BaZnF4", "space_group": "Pnma", "property": "Bader charges", "method": {"name": "r²SCAN, with Bader's analysis of the density", "program": "our DFT code", "known_error": "In our tests on over 100 crystals, our DFT code's and VASP's mean charges of an element differed by 0.01 e in the median, and by about 0.3 e at most, in perchlorates, where our DFT code's match a calculation with all the electrons."}, "notes": ["A Bader charge is not an oxidation state: in a salt it's usually smaller, and in an alloy it also counts how the atoms share the space.", "Our own script averages the atoms' charges, and gives any maximum of the density on a bond between two like atoms of a non-metal or metalloid to those atoms.", "The remaining notes are on the crystal's structure and ground state.", "The gap of a halide in r²SCAN is typically 25 to 35% too narrow, by our tests."], "caution": "The crystal's structure or ground state is in some doubt; see the notes after the results.", "values": {"mean_charges_e": {"Ba": 1.74, "Zn": 1.5, "F": -0.81}, "mean_basin_volumes_Å3": {"Ba": 23.5, "Zn": 8.6, "F": 14.1}}, "structure": {"cell": {"a": 5.763, "b": 4.24, "c": 14.493}, "sites": [["Ba", "4c", 0.2494, 0.25, 0.1029], ["Zn", "4c", 0.2823, 0.25, 0.8393], ["F", "4c", 0.0167, 0.25, 0.9267], ["F", "4c", 0.1054, 0.25, 0.7245], ["F", "4c", 0.2132, 0.25, 0.3306], ["F", "4c", 0.4928, 0.25, 0.9455]], "relaxed_in": "r²SCAN", "starting_structure": "a calculated one from the Materials Project"}, "ground_state": {"method": "r²SCAN", "program": "our DFT code", "energy_above_hull_meV_per_atom": 8, "magnetic_order": "none"}, "notes_on_the_results": {"notes": ["The remaining notes are on the crystal's structure and ground state.", "The crystal's relaxation began in space group Pmn2_1 with 24 atoms in the primitive cell, and ended within 0.03 Å of the higher symmetry of space group Pnma.", "Another structure of this formula, a measured one (COD 2104455) in space group Cmc2_1, lies 6 meV per atom below the crystal."]}, "run_times": {"this_property": ["Our DFT code, r²SCAN single point with Bader charges (24 atoms, 112 k-points): 12 s on 16 vCPUs (AMD EPYC)."]}}